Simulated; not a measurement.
{"material": "a (110) superlattice of perovskite SrTiO₃ and SrHfO₃, with 1 and 1 planes of cations in turn, stress-free", "wanted": "its permittivity, soft modes and gap, as a capacitor's dielectric", "series": ["a (110) superlattice of perovskite SrTiO₃ and another oxide, with 1 and 1 planes of cations in turn, stress-free: that oxide changes", "a (hkl) superlattice of perovskite SrTiO₃ and SrHfO₃, with 1 and 1 planes of cations in turn, stress-free: the layers' plane changes", "a (110) superlattice of perovskite SrTiO₃ and SrHfO₃, stress-free: the number of planes of each changes"], "method": "Plane-wave PAW DFT in VASP 6.6.1 (a patched build, r10), at 0 K and without spin, in a neutral periodic cell, Sr₈Ti₄Hf₄O₂₄. It has a cutoff of 600 eV, mostly the GW potentials, a correction for Pulay stress, and 8 k-points, moved a quarter of a step off Γ. The learned potential PET-MAD searched for distortions from 34 shaken starts, and PBEsol relaxed its lowest 3 minima and went on from the lowest. Each functional relaxed the atoms and the lattice itself, and went on downhill wherever a vibration at Γ was unstable, alone or with a strain, whose stiffness was taken from the learned potential. So only distortions with this cell's period were tried. Force constants are by central differences: along all 117 directions in PBEsol, and along the soft and polar ones (19 in r²SCAN+rVV10 and 22 in the LDA) in the others, with PBEsol's between the rest. Optical permittivities and Born charges are by perturbation theory, which VASP doesn't have for meta-GGAs. So each permittivity that is labelled r²SCAN+rVV10 has that functional's structure and forces, but PBEsol's optical part and Born charges on that structure. For fields of 1 MV/cm, the atoms are relaxed at fixed strain under the field's forces on their zero-field Born charges, with the symmetry that the field leaves. Gaps are on a finer mesh through Γ. A hybrid's is for the r²SCAN+rVV10 structure, as PBEsol's gap there plus the hybrid's change from it on a coarse mesh. The dielectric-dependent hybrid is PBE0 with its share of exact exchange set to 1 over PBEsol's mean optical permittivity there.", "definitions": "Permittivities are relative and at fixed strain, for one domain with classical ions at 0 K, and have no part from moving walls, hopping defects or carriers. a, b and c are the conventional axes of the ideal perovskite structure, as this cell deforms them. Where it shears them, values along a, b and c are along the three perpendicular directions that lie nearest to them. A mean is a third of the trace. A numerical range is for every force constant being 0.1 eV/Å² stiffer or softer, and a permittivity is given as over a value where a direction that carries a dipole is too flat to resolve. The permittivity between two fields is the change in electric displacement over the change in field, each applied to the relaxed cell. An axis's soft mode is the lowest transverse vibration that gives at least a tenth of the ions' permittivity along it, or else the one that gives most. Where several give about a tenth, a slight change in the forces can change which that is. A negative frequency is an imaginary one. A polar distortion is one that allows a polarisation which the ions on their ideal sites wouldn't, and may be only a dopant's off-centring. Shifts are from the nearest ideal sites, less the anions' mean shift. Their polarisation has no part from the electrons, and includes that of the atoms that move around a dopant or vacancy, which isn't ferroelectricity. Space groups hold within 0.012 Å, and coordinations are Hoppe's effective ones. A cell's framework is the bonds of the cations on Ti's sites, up to 1.3 times each one's mean length. The cell counts as its phase while it keeps most of the ideal framework's bonds, gains few others, and keeps roughly its shape, so it may be tilted, distorted, or rebuilt around a dopant.", "known_errors": ["Against measurements, where the first method is judged by marks that were set beforehand. In these checks alone, a cell with any polar distortion counts as having a 1/ε of 0, since none of the measured crystals is ferroelectric.", "1/ε of titanates and KTaO₃ at room temperature, in r²SCAN+rVV10, PBEsol and the LDA: 5 values are off by a mean 46%, 61% and 32%, or with signs −43%, −61% and −12% (mark 20%). That misses. Scored again afterwards, with each polar cell's own permittivity: 5 values are off by a mean 36%, 42% and 32%, or with signs −33%, −41% and −12%.", "1/ε of rutile, titanates and BaZrO₃ under 50 K, in r²SCAN+rVV10, PBEsol and the LDA: 6 values are off by a mean 32%, 49% and 31%, or with signs −27%, −49% and −2.7% (mark 20%). That misses.", "1/ε between undoped oxides or their axes, in r²SCAN+rVV10, PBEsol and the LDA: 20 changes are off by 23%, 24% and 26% of their mean size (mark 50%); the sign is right in 20, 20 and 20 of 20 (mark 80%). That passes. Scored again afterwards, with each polar cell's own permittivity: 20 changes are off by 24%, 26% and 26% of their mean size; the sign is right in 20, 19 and 20 of 20.", "Whether a crystal, alloy or strained film is ferroelectric when cold, in r²SCAN+rVV10, PBEsol and the LDA: it's right in 17, 15 and 17 of 19 (mark 80%). That passes.", "SrTiO₃'s permittivity between ±1 MV/cm at room temperature, from a fit that is probably extrapolated, and which of two directions in rutile a field lowers more, in r²SCAN+rVV10, PBEsol and the LDA: 1 value is off by 39%, 54% and 17%, or with signs 39%, 54% and 17% (mark 30%); the sign is right in 1, 1 and 1 of 1 (mark 100%). That misses.", "Undoped oxides' soft modes at room temperature, in r²SCAN+rVV10, PBEsol and the LDA: 11 values are off by a mean 17%, 27% and 15%, or with signs −14%, −27% and −9% (mark 15%). That misses.", "Undoped oxides' lattice constants at room temperature, in r²SCAN+rVV10, PBEsol and the LDA: 12 values are off by a mean 0.2%, 0.3% and 1.2%, or with signs −0.2%, −0.3% and −1.2% (mark 0.5%). That passes.", "Undoped oxides' optical permittivity, which for the first method is PBEsol's on its structure, in r²SCAN+rVV10, PBEsol and the LDA: 7 values are off by a mean 15%, 16% and 15%, or with signs 15%, 16% and 15% (mark 10%). That misses.", "Undoped oxides' gaps, mostly optical ones, in HSE06, the dielectric-dependent hybrid, r²SCAN+rVV10, PBEsol and the LDA: 18 values are off by a mean 8%, 6%, 29%, 42% and 40%, or with signs −2.6%, 3.0%, −29%, −42% and −40% (mark 10%); 11 changes are off by 38%, 20%, 38%, 48% and 43% of their mean size (mark 50%); the sign is right in 10, 11, 10, 9 and 10 of 11 (mark 80%). That passes.", "No superlattice has a check against measurements.", "Undoped SrTiO₃ is slightly ferroelectric here in r²SCAN+rVV10 and PBEsol, but not in the LDA, so a change that undoes this can raise its permittivity. The real crystal isn't polar even when cold, because of its ions' quantum motion, which is left out here.", "A ferroelectric cell's permittivity is that of one frozen domain. So a dopant or strain that makes it more polar can lower it here, and yet raise it at room temperature, by bringing the Curie point nearer. No such permittivity has a check against measurements.", "A finer k-mesh moved a soft mode's force constant by up to 0.1 eV/Å² in rutile, anatase and SrTiO₃, which is about 3% of a permittivity of 100, and 30% of one of 1,000. Equivalent axes can differ by as much. Four cases were repeated whole on finer meshes, which moved their gaps by under 1%.", "In the first 63 repeats in Quantum ESPRESSO, with other potentials, PBEsol's 1/ε differed by a median 3%. Soft crystals differed more: KTaO₃'s permittivity was about 330 here and 2,500 there, and BaO's 109 and 75.", "The learned potential slightly favours polar forms. Of the first 135 cells that were searched again from another seed, two ended lower, by 1 and 4 meV per formula unit. "], "doubts": ["Some of these results are doubtful; see the notes after them."], "static_permittivity_normal_to_the_layers": {"r²SCAN+rVV10": 50.7, "PBEsol": 55.9, "LDA": 50.7}, "static_permittivity_along_a_b_c": {"r²SCAN+rVV10": [43.9, 45.8, 25.4], "PBEsol": [47.8, 50.3, 26.3], "LDA": [43.3, 46.7, 26.0]}, "mean_static_permittivity": {"r²SCAN+rVV10": 38.4, "PBEsol": 41.5, "LDA": 38.6}, "principal_static_permittivities": {"r²SCAN+rVV10": [25.4, 38.9, 50.8], "PBEsol": [26.3, 42.1, 56.0], "LDA": [26.0, 39.0, 51.0]}, "optical_permittivity_along_a_b_c": {"PBEsol on the r²SCAN+rVV10 structure": [5.09, 5.07, 4.78], "PBEsol": [5.08, 5.06, 4.76], "LDA": [5.13, 5.1, 4.84]}, "normal to the layers": {"static_permittivity's_numerical_range": {"r²SCAN+rVV10": [48.8, 53.2], "PBEsol": [53.5, 58.6], "LDA": [49.0, 52.8]}, "permittivity_between_fields_of_±1_MV_per_cm": {"r²SCAN+rVV10": 50.6, "PBEsol": 56.0, "LDA": 50.6}, "polarisation_gained_in_each_field_uC_per_cm2": {"r²SCAN+rVV10": [4.39, 4.39], "PBEsol": [4.87, 4.87], "LDA": [4.4, 4.4]}, "energy_stored_in_each_field_J_per_cm3": {"r²SCAN+rVV10": [2.19, 2.19], "PBEsol": [2.43, 2.43], "LDA": [2.19, 2.19]}}, "soft_mode_along_a_b_c_per_cm": {"r²SCAN+rVV10": [139, 83, 136], "PBEsol": [88, 88, 130], "LDA": [141, 101, 137]}, "its_share_of_the_ions'_permittivity": {"r²SCAN+rVV10": [0.13, 0.1, 0.21], "PBEsol": [0.12, 0.12, 0.21], "LDA": [0.11, 0.1, 0.15]}, "the_cell's_lowest_and_highest_optical_vibration_per_cm": {"PBEsol": [61, 826]}, "gap_eV": {"r²SCAN+rVV10": 3.28, "PBEsol": 2.87, "LDA": 2.91, "HSE06": 4.46, "dielectric-dependent hybrid": 4.75}, "dielectric-dependent_hybrid's_share_of_exact_exchange": 0.201, "space_group": {"r²SCAN+rVV10": "P2_1, with a polar distortion", "PBEsol": "P2_1, with a polar distortion", "LDA": "P2_1, with a polar distortion"}, "a_b_c_A": {"r²SCAN+rVV10": [3.981, 3.977, 4.045], "PBEsol": [3.975, 3.971, 4.046], "LDA": [3.942, 3.936, 4.001]}, "angles_deg": {"r²SCAN+rVV10": [90.0, 90.0, 90.2], "PBEsol": [90.0, 90.0, 90.1], "LDA": [90.0, 90.0, 90.1]}, "volume_per_formula_unit_A3": {"r²SCAN+rVV10": 64.05, "PBEsol": 63.85, "LDA": 62.08}, "mean_polar_shift_of_Ti_along_a_b_c_A": {"r²SCAN+rVV10": [0.0, 0.0, 0.181], "PBEsol": [0.0, 0.0, 0.19], "LDA": [0.0, 0.0, 0.173]}, "polarisation_of_the_ions'_shifts_by_formal_charges_uC_per_cm2": {"r²SCAN+rVV10": 14.5, "PBEsol": 15.3, "LDA": 14.1}, "mean_angle_at_the_anions_that_join_octahedra_deg": {"r²SCAN+rVV10": 163.0, "PBEsol": 161.6, "LDA": 160.8}, "what_explains_them_in_r²SCAN+rVV10": {"by_element": {"Sr": {"mean_bond_A": 2.726, "shortest_bond_A": 2.517, "coordination": 9.7, "largest_shift_A": 0.11, "mean_PBEsol_born_charge_along_a_b_c_e": [2.54, 2.52, 2.53]}, "Hf": {"mean_bond_A": 2.061, "shortest_bond_A": 2.039, "coordination": 6.0, "largest_shift_A": 0.03, "mean_PBEsol_born_charge_along_a_b_c_e": [6.32, 6.35, 5.72]}, "Ti": {"mean_bond_A": 1.936, "shortest_bond_A": 1.822, "coordination": 5.3, "largest_shift_A": 0.18, "mean_PBEsol_born_charge_along_a_b_c_e": [6.09, 6.03, 5.28]}, "O": {"largest_shift_A": 0.33, "mean_PBEsol_born_charge_along_a_b_c_e": [-2.92, -2.9, -2.68]}}, "framework's_bonds": {"ideal": 48, "lost": 0, "new": 0}, "valence_edge": {"over_the_mean_potential_at_the_oxygen_cores_eV": 121.9, "elements'_shares": {"O": 0.96}}, "conduction_edge": {"over_the_mean_potential_at_the_oxygen_cores_eV": 125.18, "elements'_shares": {"Ti": 0.76, "Hf": 0.16}}}, "changes": {"from": "perovskite SrTiO₃, stress-free", "1000 over the mean static permittivity": {"r²SCAN+rVV10": 24.6, "PBEsol": 21.0, "LDA": 24.4, "methods_agree_on_the_sign": "yes"}, "the gap, in eV": {"r²SCAN+rVV10": 0.9, "PBEsol": 0.75, "LDA": 0.93, "HSE06": 0.97, "dielectric-dependent hybrid": 1.33, "methods_agree_on_the_sign": "yes"}}, "r²SCAN+rVV10_structure": {"cell_A": [[7.962, -0.011, 0.0], [-0.011, 7.954, 0.0], [0.0, 0.0, 8.09]], "fractional_positions": {"Sr": "0.9982 0.9906 0.0045; 0.0018 0.0094 0.5045; 0.9910 0.4948 0.0049; 0.0090 0.5052 0.5049; 0.4910 0.9948 0.0049; 0.5090 0.0052 0.5049; 0.4982 0.4906 0.0045; 0.5018 0.5094 0.5045", "Hf": "0.2504 0.2506 0.2497; 0.2496 0.2494 0.7497; 0.7504 0.7506 0.2497; 0.7496 0.7494 0.7497", "Ti": "0.2479 0.7531 0.2678; 0.2521 0.7469 0.7678; 0.7479 0.2531 0.2678; 0.7521 0.2469 0.7678", "O": "0.2246 0.2824 0.9985; 0.9930 0.2698 0.2746; 0.2334 0.9932 0.2158; 0.2754 0.2176 0.4985; 0.9924 0.2672 0.7174; 0.2310 0.9919 0.7767; 0.2800 0.7236 0.9902; 0.0076 0.7328 0.2174; 0.2690 0.5081 0.2767; 0.2200 0.7764 0.4902; 0.0070 0.7302 0.7746; 0.2666 0.5068 0.7158; 0.7800 0.2236 0.9902; 0.5076 0.2328 0.2174; 0.7690 0.0081 0.2767; 0.7200 0.2764 0.4902; 0.5070 0.2302 0.7746; 0.7666 0.0068 0.7158; 0.7246 0.7824 0.9985; 0.4930 0.7698 0.2746; 0.7334 0.4932 0.2158; 0.7754 0.7176 0.4985; 0.4924 0.7672 0.7174; 0.7310 0.4919 0.7767"}}, "notes_on_the_results": {"doubts": ["In r²SCAN+rVV10, PBEsol and the LDA the cell is polar, so its permittivity may be a frozen ferroelectric's, and far from that at room temperature."]}, "run_times": ["a search with the learned potential PET-MAD, 3 runs (20 to 40 atoms): 61 to 266 s each on 16 vCPUs (AMD EPYC).", "PBEsol relaxation in VASP, 4 runs (40 atoms): 311 to 526 s each on 32 vCPUs (AMD EPYC, Intel Xeon).", "PBEsol forces on displaced atoms in VASP, 4 runs (40 atoms): 1,113 to 3,805 s each on 32 vCPUs (AMD EPYC, Intel Xeon).", "r²SCAN+rVV10 relaxation in VASP (40 atoms): 1,325 s on 32 vCPUs (AMD EPYC).", "PBEsol permittivity and Born charges by perturbation theory in VASP, 2 runs (40 atoms): 1,902 to 2,085 s each on 32 vCPUs (AMD EPYC).", "r²SCAN+rVV10 forces on displaced atoms in VASP, 5 runs (40 atoms): 1,001 to 1,666 s each on 32 vCPUs (AMD EPYC).", "r²SCAN+rVV10 relaxation under constant forces in VASP, 2 runs (40 atoms): 651 to 1,493 s each on 32 vCPUs (AMD EPYC).", "r²SCAN+rVV10 levels on a fine mesh in VASP (40 atoms): 665 s on 32 vCPUs (Intel Xeon).", "PBEsol relaxation under constant forces in VASP (40 atoms): 514 s on 32 vCPUs (AMD EPYC).", "PBEsol levels on a fine mesh in VASP, 2 runs (40 atoms): 668 to 819 s each on 32 vCPUs (AMD EPYC).", "LDA relaxation in VASP (40 atoms): 307 s on 32 vCPUs (Intel Xeon).", "LDA forces on displaced atoms in VASP, 3 runs (40 atoms): 291 to 1,874 s each on 32 vCPUs (AMD EPYC).", "LDA permittivity and Born charges by perturbation theory in VASP (40 atoms): 1,676 s on 32 vCPUs (AMD EPYC).", "LDA relaxation under constant forces in VASP (40 atoms): 380 s on 32 vCPUs (AMD EPYC).", "LDA levels on a fine mesh in VASP (40 atoms): 811 s on 32 vCPUs (AMD EPYC).", "HSE06 single point in VASP, 3 runs (20 to 40 atoms): 371 to 1,622 s each on 32 vCPUs (AMD EPYC).", "dielectric-dependent hybrid single point in VASP (40 atoms): 1,426 s on 32 vCPUs (Intel Xeon).", "PBEsol relaxation in VASP, 4 runs (20 atoms): 121 to 316 s each on 16 vCPUs (AMD EPYC, Intel Xeon).", "PBEsol forces on displaced atoms in VASP, 4 runs (20 atoms): 451 to 1,289 s each on 16 vCPUs (AMD EPYC, Intel Xeon).", "r²SCAN+rVV10 relaxation in VASP, 3 runs (20 atoms): 293 to 1,237 s each on 16 vCPUs (AMD EPYC).", "PBEsol permittivity and Born charges by perturbation theory in VASP, 2 runs (20 atoms): 544 to 1,308 s each on 16 vCPUs (AMD EPYC).", "r²SCAN+rVV10 forces on displaced atoms in VASP, 5 runs (20 atoms): 593 to 840 s each on 16 vCPUs (AMD EPYC).", "LDA relaxation in VASP, 2 runs (20 atoms): 301 to 856 s each on 16 vCPUs (AMD EPYC).", "LDA forces on displaced atoms in VASP, 5 runs (20 atoms): 120 to 584 s each on 16 vCPUs (AMD EPYC).", "PBEsol levels on a fine mesh in VASP, 2 runs (20 atoms): 176 to 229 s each on 16 vCPUs (AMD EPYC)."]}